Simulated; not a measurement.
{"formula": "La3Pd4", "space_group": "R-3", "property": "surface energy and work function", "of": {"face": "(1 0 -1 1)", "terminations": ["La, with Pd at 0.17 Å and Pd at 0.49 Å beneath it as cut", "La, with Pd at 0.31 Å beneath it as cut"]}, "method": {"name": "r²SCAN on a slab", "program": "dft", "known_error": "In our r²SCAN tests, work functions were 0.2 eV too low on average and up to 0.7 (37 faces of 16 crystals), and five elements' mean surface energies within 21% of measurement; compounds' are untested."}, "notes": ["The surface stress is rough: in our test on one face of a metal, it went from 0.8 to 1.9 N/m with the mesh and the thickness.", "The slab's two sides differ, so its energy and stress are their means, and any pair of numbers is in the order of the terminations.", "The slab is bare and stoichiometric. A learned potential (PET-OMat) chose its cut and starting positions, from which r²SCAN relaxed it, with its middle held. A reconstruction may have been missed, and no other thickness was tried."], "values": {"mean_surface_energy_J_per_m2": 1.1, "work_function_eV": [2.82, 2.81], "mean_tensile_surface_stress_averaged_over_directions_N_per_m": 1.0, "outer_atoms_move_out_from_slab_middle_A": [{"La": -0.01}, {"La": -0.16}]}, "structure": {"cell": {"a": 14.001, "c": 5.817}, "sites": [["La", "18f", 0.042, 0.209, 0.2394], ["Pd", "3a", 0, 0, 0], ["Pd", "3b", 0, 0, 0.5], ["Pd", "18f", 0.0523, 0.4441, 0.3863]], "relaxed_in": "r²SCAN", "starting_structure": "a calculated one from the Materials Project", "slab": {"atoms": 28, "thickness_A": 10.5, "surface_cell": {"a": 8.31, "b": 8.31, "gamma": 114.7}}}, "ground_state": {"method": "r²SCAN", "program": "dft", "energy_above_hull_meV_per_atom": 8, "magnetic_order": "none"}, "notes_on_the_results": {"notes": ["The cut breaks 23.9 La–Pd (2.94 to 3.40 Å), 4.8 La–La (3.65 to 3.87 Å) and 4.8 Pd–Pd (2.91 to 3.03 Å) bonds per nm², for the two new faces together.", "Another cut of this face gives 1.07 J/m².", "Another cut of this face gives 1.09 J/m², as the mean of its two sides."]}, "run_times": {"this_property": ["The learned potential PET-OMat, first guess at the structure, which DFT may not use (14 atoms): 8 s on 4 vCPUs (AMD EPYC).", "The learned potential PET-OMat, screening and relaxations of candidate slabs, 3 runs (at most 112 atoms): from 53 s (1 face) to 7.9 min (13 faces) on 16 vCPUs, summing to 11 min.", "r²SCAN relaxation in a fixed cell, 2 runs (cell with vacuum): 7 s (28 atoms, 35 k-points, 5 steps) and 9 s (56 atoms, 14 k-points, 6 steps) on one H100 GPU.", "r²SCAN relaxation in a fixed cell, 4 runs (cell with vacuum): from 86 s (28 atoms, 35 k-points, 5 steps) to 11 min (56 atoms, 15 k-points, 11 steps) on 16 vCPUs (Intel Xeon), summing to 19 min.", "r²SCAN single point, 2 runs: 7 s (14 atoms, 750 k-points) and 8 s (56 atoms, 30 k-points, cell with vacuum) on one H100 GPU.", "r²SCAN single point, 6 runs: from 73 s (28 atoms, 70 k-points, cell with vacuum) to 4.2 min (28 atoms, 364 k-points) on 16 vCPUs, summing to 15 min.", "r²SCAN single point, 2 runs: 3.7 min (28 atoms, 70 k-points, cell with vacuum) and 8.8 min (14 atoms, 700 k-points) on 4 vCPUs (Intel Xeon).", "Together these used 13 vCPU-hours and 31 s of an H100.", "These runs were for 6 cuts of its faces together."]}}